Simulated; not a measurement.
{"formula": "MgHf4Ru5", "space_group": "P4/mmm", "property": "electric field gradients and quadrupole couplings", "method": {"name": "r²SCAN", "program": "dft", "known_error": "In our tests on 74 crystals, 83 quadrupole couplings of various elements lay typically 10% from the measured ones, and within 25% four times in five, though small ones can be far off."}, "notes": ["The gradients are for atoms at rest. Vzz is the tensor's principal value of largest size. A coupling is the size of eQVzz/h, for the isotope's tabulated quadrupole moment Q (Stone, IAEA, INDC(NDS)-0833, 2021). A site's number counts its element's sites in the structure's order.", "Spin–orbit coupling is left out, which can move the gradients at and beside Hf. In our tests it moved some heavy elements' by next to nothing, and Bi's in Bi₂Se₃ by over half."], "caution": "Some of these results are doubtful; see the notes after them.", "values": {"sites": {"Mg": {"Vzz_1e21_V_per_m2": -0.14, "asymmetry": 0.0, "Vzz_axis": "along c (towards a neighbouring Hf)", "isotope": "25Mg", "quadrupole_coupling_size_MHz": 0.686, "highest_NQR_line_MHz": 0.206}, "Hf1": {"Vzz_1e21_V_per_m2": null}, "Hf2": {"Vzz_1e21_V_per_m2": null}, "Ru1": {"Vzz_1e21_V_per_m2": null}, "Ru2": {"Vzz_1e21_V_per_m2": -0.71, "asymmetry": 0.0, "isotope": "101Ru", "quadrupole_coupling_size_MHz": 7.9, "highest_NQR_line_MHz": 2.37}, "Ru3": {"Vzz_1e21_V_per_m2": 0.26, "asymmetry": 0.0, "isotope": "101Ru", "quadrupole_coupling_size_MHz": 2.95, "highest_NQR_line_MHz": 0.884}}}, "structure": {"cell": {"a": 3.22, "c": 15.94}, "sites": [["Mg", "1a", 0, 0, 0], ["Hf", "2g", 0, 0, 0.1923], ["Hf", "2g", 0, 0, 0.3975], ["Ru", "1d", 0.5, 0.5, 0.5], ["Ru", "2h", 0.5, 0.5, 0.1006], ["Ru", "2h", 0.5, 0.5, 0.2995]], "relaxed_in": "r²SCAN", "starting_structure": "a calculated one from the Alexandria database"}, "ground_state": {"method": "r²SCAN", "program": "dft", "energy_above_hull_meV_per_atom": 27, "magnetic_order": "none"}, "notes_on_the_results": {"notes": ["In 10²¹ V/m², Vzz comes out as +1.69 (asymmetry 0.00) at Hf1, −0.07 (asymmetry 0.00) at Hf2 and +0.08 (asymmetry 0.00) at Ru1. That isn't given as a value, since it changes much with the k-points.", "At Mg, a coarser mesh of k-points changes the gradient by 27%.", "At Ru2 and Ru3, a coarser mesh of k-points may change the gradient by up to a quarter, or by 0.04 × 10²¹ V/m² where it is small."]}, "run_times": {"this_property": ["r²SCAN single point with electric field gradients, 2 runs (10 atoms): 16 s (1,176 k-points) and 28 s (2,400 k-points) on 16 vCPUs (AMD EPYC)."]}}